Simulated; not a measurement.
{"material": "Ta₂Co on 6H-SiC(000-1)", "family": "contacts to silicon carbide", "design": {"semiconductor": "6H-SiC", "face": "(000-1)", "contact": "Ta2Co"}, "name": "Ta₂Co on 6H-SiC(000-1)", "semiconductor": "6H-SiC", "semiconductor_face": "(000-1)", "contact": "Ta2Co", "contact_structure": "relaxed from COD 1524529", "contact_space_group": "I4/mcm", "spin": "none, so any magnetic order is left out", "terminating_element": null, "segregated_element": null, "method": "Periodic cells of alternating semiconductor and contact, each with two interfaces and its own orientation of the contact, which takes the strain. The learned potential PET-MAD chose each cell's endings and arrangement. Our DFT code then relaxed all but the semiconductor's middle in r²SCAN (PAW, 480 eV). A barrier joins r²SCAN's Fermi level to the bulk's HSE06 band edges through the electrostatic potential in that middle, with spin–orbit coupling in the valence edge. It is the named face's, and the interface energy is the mean of that face's and the opposite one's. The interface energy is against the bulk semiconductor and the strained contact, whose strain energy is the learned potential's, at the chemical potentials given, which are in the middle of any range that is left free, and against the pure element for any added atoms. That with no reservoir has each cell at the potentials that favour it least, of those that the two crystals allow. A relaxation has settled once its forces are under 0.12 eV/Å and the next step promises under 0.03 eV, or once they are under 0.35 eV/Å and two steps have gained under 0.03 eV.", "check_against_measurements": {"summary": "This method failed its comparison with measurements on such contacts. Against 8 published barriers of cleanly laid or reacted contacts on bare 6H-SiC, it was 0.39 eV off (root mean square), and 0.18 eV too high on average. Seven more, on oxygen-covered 3C-SiC, were 0.71 eV too low. Over all 15, the difference between two contacts was 0.51 eV off, which is worse than the 0.41 eV of predicting none, and had the right sign in only 12 of 23 pairs that differ by 0.2 eV or more. Most compounds, and interface energies, are unchecked. The calculated gaps are 0.11 to 0.14 eV under the measured ones in Hara's thesis (Kyoto University). So these values are this method's, and aren't known to be a real contact's.", "properties": {}}, "notes": ["on this polar face the barrier is rough, as the potential's slope in the semiconductor's middle is followed in a straight line to the face", "every interface is clean and at 0 K; the search lets the outer 3 to 4 Å of each crystal mix, which for a reactive metal can take up most or all of the contact, as that may be only 11 Å thick", "the search is short and can miss the lowest arrangement, and the barriers have no image lowering or band bending", "the k-mesh is shifted to leave out the zone's centre, so states at a band's very edge aren't sampled; a negative barrier means that the Fermi level lies in the band, and its size is rough", "VASP supplied the band edges' small steps from the k-mesh to the true extrema, and the spin–orbit shift", "the search could add or remove outer atoms, so the element that meets the contact needn't be the one that usually ends this face"], "caution": "Some of these results are doubtful; see the notes after them.", "electron_barrier_eV": 1.5, "hole_barrier_eV": 1.4, "hse06_band_gap_eV": 2.91, "interface_energy_J_per_m2": 1.57, "interface_energy_with_no_reservoir_J_per_m2": 2.08, "values_are": "means over the cells", "cells_without_a_result": 0, "barrier_standard_error_eV": 0.27, "barrier_standard_error_is": "from the 0.27 eV by which such a contact's cells usually scatter", "chemical_potentials_against_the_elements_eV": {"Si": -0.36, "C": -0.36, "Ta": -0.14, "Co": -0.28}, "cells": [{"contact_face": "(110)", "contact_strains_percent": [-5.3, -5.3], "area_angstrom2": 57.4, "formula": "C56Co19Si64Ta32", "electron_barrier_eV": 1.5, "hole_barrier_eV": 1.4, "interface_energy_J_per_m2": 1.57, "rough_electron_barrier_at_the_opposite_face_eV": 0.22, "k_mesh": [4, 4, 1], "largest_force_eV_per_angstrom": 0.091, "relaxation_settled": true, "thickest_mixed_layer_angstrom": 1.8, "contact_atoms": 51, "contact_atoms_over_3.6_angstrom_from_the_semiconductors": 31, "structure_from_the_learned_potential": {"lattice_angstrom": [[6.153, 5.329, 0.0], [-7.692, 2.664, 0.0], [-4.596, -1.37, 35.121]], "species": ["Ta", "Ta", "Ta", "Co", "Co", "Co", "Co", "Co", "Co", "Ta", "Ta", "Ta", "Ta", "Ta", "Ta", "Ta", "Ta", "Si", "Si", "Si", "Si", "Si", "Si", "Si", "C", "C", "C", "C", "C", "C", "C", "Si", "Si", "Si", "Si", "Si", "Si", "Si", "C", "C", "C", "C", "C", "C", "C", "Si", "Si", "Si", "Si", "Si", "Si", "Si", "C", "C", "C", "C", "C", "C", "C", "Si", "Si", "Si", "Si", "Si", "Si", "Si", "C", "C", "C", "C", "C", "C", "C", "Si", "Si", "Si", "Si", "Si", "Si", "Si", "C", "C", "C", "C", "C", "C", "C", "Si", "Si", "Si", "Si", "Si", "Si", "Si", "C", "C", "C", "C", "C", "C", "C", "Si", "Si", "Si", "Si", "Si", "Si", "Si", "C", "C", "C", "C", "C", "C", "C", "Si", "Si", "Si", "Si", "Si", "Si", "Si", "C", "C", "C", "C", "C", "C", "C", "Si", "Si", "Si", "Si", "Co", "Si", "Si", "Co", "Co", "Co", "Co", "Co", "Co", "Si", "Si", "Ta", "Ta", "Ta", "Ta", "Ta", "Ta", "Ta", "Ta", "Ta", "Ta", "Ta", "Ta", "Co", "Co", "Co", "Co", "Co", "Co", "Ta", "Ta", "Ta", "Ta", "Ta", "Ta", "Ta", "Ta", "Ta"], "cartesian_positions_angstrom": [[2.521, 2.772, -15.369], [-1.906, 1.768, -15.382], [-0.56, 6.113, -15.351], [-2.991, 5.664, -14.335], [3.344, 5.096, -14.336], [5.829, 5.221, -14.327], [1.017, 4.567, -14.313], [-1.385, 3.902, -14.311], [0.395, 2.17, -14.313], [-4.549, 2.672, -14.454], [-1.566, 0.935, -12.418], [3.062, 3.52, -12.41], [-1.504, 6.23, -12.403], [1.603, 6.125, -12.402], [-6.261, 3.542, -12.41], [-3.022, 3.667, -12.385], [0.004, 3.558, -12.279], [4.612, 4.444, -10.38], [-3.072, 1.788, -10.366], [0.007, 7.096, -10.368], [-4.631, 4.442, -10.367], [-0.008, 1.76, -10.338], [1.554, 4.444, -10.333], [-1.547, 4.456, -10.33], [1.546, 6.224, -9.763], [-6.154, 3.542, -9.764], [-3.088, 3.559, -9.763], [3.082, 3.549, -9.763], [-1.54, 6.229, -9.764], [-1.548, 0.886, -9.763], [0.0, 3.552, -9.751], [-1.538, 6.224, -7.865], [3.081, 3.552, -7.864], [-1.542, 0.888, -7.865], [-6.153, 3.551, -7.862], [1.541, 6.22, -7.862], [-3.079, 3.556, -7.862], [0.0, 3.554, -7.86], [-4.615, 2.666, -7.258], [-1.541, 2.665, -7.261], [1.541, 2.664, -7.261], [0.001, 5.333, -7.262], [-3.073, 5.331, -7.259], [-0.001, 0.004, -7.259], [3.076, 5.328, -7.259], [-4.614, 2.665, -5.345], [-3.075, 5.33, -5.346], [-1.538, 2.665, -5.347], [0.001, 5.331, -5.347], [0.0, 0.002, -5.346], [1.54, 2.665, -5.347], [3.077, 5.329, -5.346], [-6.153, 3.553, -4.728], [3.078, 3.553, -4.729], [-3.076, 3.553, -4.728], [-1.537, 6.218, -4.729], [-1.538, 0.889, -4.729], [0.001, 3.553, -4.73], [1.539, 6.217, -4.729], [-6.153, 3.553, -2.831], [3.077, 3.553, -2.831], [-3.077, 3.553, -2.831], [-1.538, 6.217, -2.831], [-1.538, 0.888, -2.831], [0.0, 3.553, -2.831], [1.538, 6.217, -2.831], [0.0, 1.776, -2.204], [1.538, 4.441, -2.204], [-4.615, 4.441, -2.204], [4.615, 4.441, -2.204], [-3.077, 1.776, -2.204], [-1.538, 4.441, -2.204], [0.0, 7.105, -2.204], [0.0, 1.776, -0.317], [1.538, 4.441, -0.317], [-4.615, 4.441, -0.317], [4.615, 4.441, -0.317], [-3.077, 1.776, -0.317], [-1.538, 4.441, -0.317], [0.0, 7.105, -0.317], [-4.615, 2.664, 0.307], [-3.077, 5.329, 0.307], [-1.538, 2.664, 0.307], [0.0, 5.329, 0.307], [0.0, 0.0, 0.307], [1.538, 2.664, 0.307], [3.077, 5.329, 0.307], [-4.615, 2.664, 2.2], [-3.077, 5.329, 2.2], [-1.538, 2.664, 2.2], [0.0, 5.329, 2.2], [0.0, 0.0, 2.2], [1.538, 2.664, 2.2], [3.077, 5.329, 2.2], [0.0, 1.776, 2.831], [1.538, 4.441, 2.831], [-4.615, 4.441, 2.831], [4.615, 4.441, 2.831], [-3.077, 1.776, 2.831], [-1.538, 4.441, 2.831], [0.0, 7.105, 2.831], [0.002, 1.778, 4.708], [1.54, 4.433, 4.722], [-4.618, 4.432, 4.724], [4.619, 4.434, 4.727], [-3.065, 1.786, 4.716], [-1.543, 4.441, 4.724], [-0.012, 7.104, 4.716], [-6.169, 3.545, 5.355], [3.084, 3.537, 5.362], [-3.08, 3.562, 5.355], [-1.539, 6.212, 5.387], [-1.521, 0.885, 5.333], [-0.007, 3.548, 5.34], [1.538, 6.228, 5.31], [1.539, 6.244, 7.168], [-1.513, 0.919, 7.217], [-0.041, 3.53, 7.231], [-6.176, 3.542, 7.247], [3.101, 3.524, 7.261], [-3.056, 3.556, 7.265], [-1.533, 6.196, 7.302], [3.081, 5.332, 7.719], [1.522, 2.654, 7.816], [0.052, 5.318, 7.817], [-4.639, 2.69, 7.831], [-1.565, 2.651, 7.879], [-1.55, 7.969, 7.938], [-3.054, 5.324, 7.986], [3.189, 5.677, 9.493], [0.503, 5.138, 9.621], [1.367, 2.843, 9.655], [-4.445, 2.88, 9.712], [-2.216, 2.538, 9.79], [-1.525, 7.889, 9.859], [-2.948, 5.269, 9.992], [1.87, 6.258, 11.136], [3.656, 4.363, 11.156], [-4.937, 4.779, 11.182], [0.197, 1.766, 11.269], [-0.71, 5.741, 11.266], [-5.95, 2.615, 11.357], [-1.196, 3.602, 11.455], [-1.978, 1.238, 11.538], [1.248, 4.016, 12.168], [-3.602, 3.143, 12.35], [-2.025, 7.396, 12.445], [-6.132, 3.974, 13.671], [0.555, 6.616, 13.682], [3.114, 5.767, 13.775], [-0.988, 2.178, 13.813], [-4.087, 5.709, 13.794], [-1.496, 4.854, 13.823], [1.073, 3.954, 15.081], [-1.998, 7.517, 15.206], [-3.591, 3.067, 15.19], [3.323, 4.402, 15.992], [-5.864, 2.626, 16.044], [-1.229, 3.527, 16.069], [1.824, 6.164, 16.043], [0.299, 1.753, 16.055], [-2.79, 5.26, 16.01], [-2.027, 1.345, 16.911], [-5.137, 4.84, 16.919], [-0.417, 5.699, 16.903], [2.124, 4.813, 18.402], [-7.177, 3.049, 18.375], [-2.545, 3.992, 18.387], [-4.572, 2.188, 18.358], [0.041, 3.076, 18.425], [-3.019, 6.644, 18.001]]}, "structure_relaxed_in_r2scan": {"lattice_angstrom": [[6.153, 5.329, 0.0], [-7.692, 2.664, 0.0], [-4.369, -1.414, 35.113]], "species": ["Ta", "Ta", "Ta", "Co", "Co", "Co", "Co", "Co", "Co", "Ta", "Ta", "Ta", "Ta", "Ta", "Ta", "Ta", "Ta", "Si", "Si", "Si", "Si", "Si", "Si", "Si", "C", "C", "C", "C", "C", "C", "C", "Si", "Si", "Si", "Si", "Si", "Si", "Si", "C", "C", "C", "C", "C", "C", "C", "Si", "Si", "Si", "Si", "Si", "Si", "Si", "C", "C", "C", "C", "C", "C", "C", "Si", "Si", "Si", "Si", "Si", "Si", "Si", "C", "C", "C", "C", "C", "C", "C", "Si", "Si", "Si", "Si", "Si", "Si", "Si", "C", "C", "C", "C", "C", "C", "C", "Si", "Si", "Si", "Si", "Si", "Si", "Si", "C", "C", "C", "C", "C", "C", "C", "Si", "Si", "Si", "Si", "Si", "Si", "Si", "C", "C", "C", "C", "C", "C", "C", "Si", "Si", "Si", "Si", "Si", "Si", "Si", "C", "C", "C", "C", "C", "C", "C", "Si", "Si", "Si", "Si", "Co", "Si", "Si", "Co", "Co", "Co", "Co", "Co", "Co", "Si", "Si", "Ta", "Ta", "Ta", "Ta", "Ta", "Ta", "Ta", "Ta", "Ta", "Ta", "Ta", "Ta", "Co", "Co", "Co", "Co", "Co", "Co", "Ta", "Ta", "Ta", "Ta", "Ta", "Ta", "Ta", "Ta", "Ta"], "cartesian_positions_angstrom": [[2.534, 2.769, -15.381], [-1.908, 1.797, -15.349], [-0.534, 6.105, -15.34], [-2.992, 5.666, -14.345], [3.392, 5.101, -14.343], [5.863, 5.205, -14.338], [1.075, 4.554, -14.316], [-1.343, 3.936, -14.34], [0.421, 2.148, -14.329], [-4.633, 2.72, -14.487], [-1.566, 0.912, -12.41], [3.067, 3.502, -12.426], [-1.511, 6.23, -12.404], [1.603, 6.173, -12.392], [-6.233, 3.53, -12.353], [-3.043, 3.633, -12.379], [0.005, 3.551, -12.283], [4.611, 4.438, -10.395], [-3.077, 1.787, -10.39], [0.011, 7.094, -10.386], [-4.62, 4.435, -10.387], [-0.003, 1.759, -10.354], [1.56, 4.449, -10.363], [-1.549, 4.45, -10.358], [1.547, 6.222, -9.745], [-6.149, 3.543, -9.746], [-3.081, 3.553, -9.746], [3.083, 3.546, -9.751], [-1.538, 6.224, -9.755], [-1.547, 0.883, -9.754], [0.003, 3.554, -9.753], [-1.536, 6.222, -7.868], [3.081, 3.548, -7.866], [-1.544, 0.886, -7.867], [-6.15, 3.55, -7.866], [1.538, 6.219, -7.865], [-3.077, 3.552, -7.865], [0.001, 3.552, -7.869], [-4.613, 2.664, -7.247], [-1.538, 2.663, -7.252], [1.539, 2.663, -7.254], [-0.0, 5.329, -7.252], [-3.072, 5.329, -7.252], [-0.001, 0.003, -7.253], [3.074, 5.326, -7.252], [-4.614, 2.664, -5.348], [-3.075, 5.33, -5.351], [-1.538, 2.664, -5.351], [-0.001, 5.328, -5.351], [-0.001, 0.002, -5.352], [1.538, 2.664, -5.352], [3.076, 5.327, -5.351], [-6.153, 3.553, -4.726], [3.077, 3.551, -4.725], [-3.075, 3.554, -4.725], [-1.537, 6.219, -4.725], [-1.54, 0.887, -4.725], [0.0, 3.552, -4.726], [1.538, 6.216, -4.725], [-6.153, 3.553, -2.831], [3.077, 3.553, -2.831], [-3.077, 3.553, -2.831], [-1.538, 6.217, -2.831], [-1.538, 0.888, -2.831], [0.0, 3.553, -2.831], [1.538, 6.217, -2.831], [0.0, 1.776, -2.204], [1.538, 4.441, -2.204], [-4.615, 4.441, -2.204], [4.615, 4.441, -2.204], [-3.077, 1.776, -2.204], [-1.538, 4.441, -2.204], [0.0, 7.105, -2.204], [0.0, 1.776, -0.317], [1.538, 4.441, -0.317], [-4.615, 4.441, -0.317], [4.615, 4.441, -0.317], [-3.077, 1.776, -0.317], [-1.538, 4.441, -0.317], [0.0, 7.105, -0.317], [-4.615, 2.664, 0.307], [-3.077, 5.329, 0.307], [-1.538, 2.664, 0.307], [0.0, 5.329, 0.307], [0.0, 0.0, 0.307], [1.538, 2.664, 0.307], [3.077, 5.329, 0.307], [-4.615, 2.664, 2.2], [-3.077, 5.329, 2.2], [-1.538, 2.664, 2.2], [0.0, 5.329, 2.2], [0.0, 0.0, 2.2], [1.538, 2.664, 2.2], [3.077, 5.329, 2.2], [0.0, 1.776, 2.831], [1.538, 4.441, 2.831], [-4.615, 4.441, 2.831], [4.615, 4.441, 2.831], [-3.077, 1.776, 2.831], [-1.538, 4.441, 2.831], [0.0, 7.105, 2.831], [0.006, 1.784, 4.723], [1.535, 4.441, 4.724], [-4.618, 4.43, 4.721], [4.626, 4.428, 4.729], [-3.065, 1.774, 4.717], [-1.538, 4.442, 4.727], [-0.007, 7.107, 4.728], [-6.166, 3.551, 5.372], [3.074, 3.539, 5.332], [-3.08, 3.552, 5.322], [-1.529, 6.209, 5.389], [-1.515, 0.878, 5.322], [-0.004, 3.564, 5.358], [1.535, 6.225, 5.328], [1.54, 6.23, 7.205], [-1.508, 0.916, 7.207], [-0.04, 3.564, 7.275], [-6.168, 3.544, 7.282], [3.084, 3.529, 7.218], [-3.057, 3.53, 7.213], [-1.523, 6.197, 7.313], [3.091, 5.32, 7.718], [1.516, 2.682, 7.847], [0.061, 5.343, 7.94], [-4.616, 2.675, 7.82], [-1.564, 2.652, 7.83], [-1.55, 7.967, 7.941], [-3.086, 5.3, 7.868], [3.37, 5.594, 9.482], [0.381, 5.428, 9.867], [1.382, 2.808, 9.685], [-4.322, 2.77, 9.678], [-2.057, 2.492, 9.785], [-1.613, 7.845, 9.871], [-3.134, 5.106, 9.759], [2.209, 6.223, 11.166], [4.021, 4.258, 11.108], [-4.874, 4.65, 11.135], [0.404, 1.636, 11.27], [-1.448, 5.534, 11.156], [-5.846, 2.309, 11.246], [-0.919, 3.43, 11.487], [-1.742, 1.173, 11.536], [1.479, 4.011, 12.036], [-3.358, 3.131, 12.251], [-1.716, 7.455, 12.56], [-5.852, 3.925, 13.591], [0.825, 6.566, 13.7], [3.387, 5.68, 13.748], [-0.739, 2.109, 13.859], [-3.8, 5.654, 13.604], [-1.205, 4.802, 13.839], [1.331, 3.885, 15.022], [-1.734, 7.469, 15.292], [-3.348, 3.039, 15.126], [3.564, 4.324, 15.924], [-5.574, 2.596, 16.02], [-0.99, 3.475, 16.096], [2.083, 6.108, 16.03], [0.565, 1.738, 16.051], [-2.552, 5.189, 15.952], [-1.806, 1.31, 16.885], [-4.874, 4.794, 16.878], [-0.139, 5.638, 16.889], [2.386, 4.75, 18.386], [-6.952, 2.999, 18.355], [-2.306, 3.983, 18.411], [-4.324, 2.145, 18.352], [0.288, 3.031, 18.422], [-2.743, 6.61, 17.959]]}}], "notes_on_the_results": {"notes": ["in its cell the two crystals have mixed, so the interface isn't abrupt: the barrier there is that of the mixed layer found, and not of the contact's own crystal and face, and the interface energy includes the heat of that reaction, as far as this thin cell and short search let it go", "the search could add or remove atoms at the chemical potentials given, as if from a reservoir, and the interface energy includes what that gained; had the two crystals been their only source, with pure elements left over, the same cells would give 2.08 J/m², or less if those elements reacted in turn"]}, "run_times": ["structure search with the learned potential PET-MAD (171 atoms): 607 s on 16 vCPUs (Intel Xeon).", "r²SCAN relaxation in our DFT code (171 atoms): 330 s on 16 vCPUs (AMD EPYC).", "r²SCAN single point in our DFT code (171 atoms): 955 s on 16 vCPUs (AMD EPYC)."]}